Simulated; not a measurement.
{"formula": "GdZn", "space_group": "Pm-3m", "property": "plasma frequency and Fermi velocity", "method": {"name": "r²SCAN", "program": "The DFT code and BoltzTraP2 26.3.1", "known_error": "In our tests on 28 metals, its plasma frequencies missed the measured ones by 13% in the median and were mostly too high, most of all in the magnets Fe and FeSn, at 1.7 and 2.6 times the measured."}, "notes": ["BoltzTraP2 interpolated the bands from 168 irreducible k-points. The sums over the Fermi surface are at 300 K, without spin–orbit coupling. The plasma frequency is Drude's, unscreened. All electrons are taken to have one mean free path λ, which isn't calculated. Correlations that make electrons heavier are left out.", "These are the figures of the magnetic order that is given, and can change much with that order.", "The remaining notes are on the crystal's structure and ground state.", "r²SCAN can choose the wrong magnetic order in a metal."], "values": {"plasma_frequency_eV": 4.43, "rms_fermi_velocity_1e5_m_per_s": 5.34, "resistivity_times_mean_free_path_1e-16_ohm_m2": 14.5, "spin_polarisation_of_current_percent": -41}, "structure": {"cell": {"a": 3.584}, "sites": [["Gd", "1a", 0, 0, 0], ["Zn", "1b", 0.5, 0.5, 0.5]], "relaxed_in": "r²SCAN", "starting_structure": "a measured one from the Crystallography Open Database"}, "ground_state": {"method": "r²SCAN", "program": "dft", "energy_above_hull_meV_per_atom": 0, "magnetic_order": "ferromagnetic"}, "notes_on_the_results": {"notes": ["The mean plasma frequency is 2.41 eV for the majority spin and 3.72 eV for the minority spin, which add in squares. In these sums the two spins have 0.34 and 0.26 states per eV and atom, with root-mean-square velocities of 3.86 and 6.80 × 10⁵ m/s. With one relaxation time, the current's spin polarisation is 41%, in favour of the minority spin."]}, "run_times": {"this_property": ["r²SCAN single point with band energies, 3 runs (2 atoms, 6,912 k-points, spin-polarised): from 11 s (bands at 70 k-points) to 12 s (bands at 320 k-points) on 4 vCPUs (AMD EPYC), summing to 35 s.", "BoltzTraP2, band interpolation and Boltzmann transport, 2 runs (2 atoms, 6 bands): 9 s (70 irreducible k-points) and 12 s (168 irreducible k-points) on 4 vCPUs (AMD EPYC).", "Together these used 3.7 vCPU-minutes."]}}